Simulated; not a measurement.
{"formula": "GaS", "space_group": "P6_3/mmc", "property": "the electronic and static permittivities, Born charges and optical vibrations at Γ", "method": {"name": "the dielectric response, starting from the crystal as relaxed in RPBE", "program": "our DFT code", "run_in": "RPBE", "as_run": ["Our DFT code calculated the response to a field and the vibrations at Γ by perturbation theory in RPBE, for the relaxed crystal. The k-mesh may be coarse for the vibrations. It wasn't refined further, since a small error in their forces would change the static permittivity by under 4%."], "by_quantity": ["birefringence: RPBE, of the electrons alone, at long wavelengths; in size", "refractive index: RPBE, of the electrons alone, at long wavelengths"], "in_general": "Perturbation theory gives the electronic permittivity and, except in most magnets, the Born charges. Where it can't take the ground state's functional, another stands in. Harmonic vibrations give the ions' part. Against measurements, r²SCAN's electronic permittivity was typically 5% off (HSE06's 2%), at worst 31% high or 66% low, and the top frequency 3%. Across 120 crystals, r²SCAN's static permittivity was typically 4% off below 20, and 21% above. Our DFT code gives the electrons' response and force constants. A repeat uses VASP. Our own scripts take slopes where runs give only forces or Berry phases, impose symmetry and sum rules, find the modes, and apply Gonze and Lee's formulas."}, "notes": ["Our DFT code calculated the response to a field and the vibrations at Γ by perturbation theory in RPBE, for the relaxed crystal. The k-mesh may be coarse for the vibrations. It wasn't refined further, since a small error in their forces would change the static permittivity by under 4%."], "caution": "Some of these results are doubtful; see the notes after them.", "structure": {"cell": {"a": 3.676, "c": 19.245}, "sites": [["Ga", "4f", "1/3", "2/3", 0.1851], ["S", "4f", "1/3", "2/3", 0.629]], "relaxed_in": "RPBE", "starting_structure": "a measured one from the Crystallography Open Database"}, "values": {"electronic_permittivity": 4.77, "static_permittivity": 6.9, "refractive_index": 2.185, "birefringence": 0.675, "lowest_optical_vibration_at_Γ_in_cm⁻¹": 1, "highest_vibration_at_Γ_without_the_longitudinal_shift_in_cm⁻¹": 339, "highest_vibration_at_Γ_with_the_longitudinal_shift_in_cm⁻¹": 339}, "notes_on_the_results": {"notes": ["Electronic permittivity ε∞, with the ions held: 5.70 in the plane of a and b and 2.93 along c, with a mean of 4.77. Well below the gap and above the vibrations, the mean gives a refractive index of 2.185, and the birefringence is 0.675, with the lower index for a field along c.", "Born charges in e, as means over directions: Ga +1.76 (principal values +0.57, +2.35 and +2.35), S −1.76 (principal values −2.35, −2.35 and −0.57).", "Static permittivity, with the ions free and the cell held: 8.80 in the plane of a and b and 3.07 along c, with a mean of 6.89. Of the 2.11 that the ions add to the mean, 2.07 comes from the vibration at 266 cm⁻¹ (kinetic energy 69% S and 31% Ga). The polar vibrations' mean frequency, weighted by what each adds and taken over inverse squares, is 267 cm⁻¹.", "Optical vibrations at Γ, without the longitudinal shift, in cm⁻¹: 1 (×2), 9, 69 (×2), 69 (×2), 165, 166, 261 (×2), 261 (×2), 266 (×2), 266* (×2), 307*, 314, 339, 339. Those marked * are infrared-active. The lowest one's kinetic energy is 69% Ga and 31% S, and the highest one's 54% Ga and 46% S. With the field that a long polar wave brings, the polar vibrations reach 331 cm⁻¹ at most, so the highest frequency is still the 339 of one that isn't polar.", "The lowest frequency is too near zero to tell whether the crystal would distort, since for such a vibration a real one under 20 cm⁻¹ can't be told from an imaginary one."], "on_the_method": {"caveats": ["The lowest frequency is too near zero to tell whether the crystal would distort, since for such a vibration a real one under 20 cm⁻¹ can't be told from an imaginary one.", "Its layers, chains or molecules are all but unbound in this functional, so its volume probably depends on where the relaxation stopped."]}}, "run_times": {"this_calculation": ["Our DFT code, RPBE DFPT Γ-point phonons, permittivity and Born charges with their ground state (8 atoms, 128 k-points, 128-point k-mesh for the field's response in a reduced basis): 40 s on 16 vCPUs (Intel Xeon)."]}}